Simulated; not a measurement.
{"material": "Ta on AlGaAs₂(001)", "family": "semiconductors under one contact", "design": {"semiconductor": "AlGaAs2", "face": "(001)", "contact": "Ta"}, "name": "Ta on AlGaAs₂(001)", "semiconductor": "AlGaAs2", "semiconductor_face": "(001)", "contact": "Ta", "contact_structure": "bcc", "contact_space_group": "Im-3m", "spin": "none, so any magnetic order is left out", "terminating_element": null, "segregated_element": null, "method": "Periodic cells of alternating semiconductor and contact, each with two interfaces and its own orientation of the contact, which takes the strain. The learned potential PET-MAD chose each cell's endings and arrangement. Our DFT code then relaxed all but the semiconductor's middle in r²SCAN (PAW, 480 eV). A barrier joins r²SCAN's Fermi level to the bulk's HSE06 band edges through the electrostatic potential in that middle, with spin–orbit coupling in the valence edge. It and the interface energy are means of the cell's two interfaces. The interface energy is against the bulk semiconductor and the strained contact, whose strain energy is the learned potential's, at the chemical potentials given, which are in the middle of any range that is left free, and against the pure element for any added atoms. That with no reservoir has each cell at the potentials that favour it least, of those that the two crystals allow with the difference between the two mixed elements held as given. A relaxation has settled once its forces are under 0.12 eV/Å and the next step promises under 0.03 eV, or once they are under 0.35 eV/Å and two steps have gained under 0.03 eV.", "check_against_measurements": {"summary": "The calculated electron barriers were compared with 84 published values, for cleanly laid metals and a few silicides on 16 semiconductors, and their difference between two semiconductors under one contact was 0.42 eV off (root mean square), or 0.38 eV without two partly finished cases. Diamond, SiC, GaN and ZnO were then set aside, as their barriers had been 0.6 to 1.2 eV off in separate checks of changing the contact, and on the other eleven it was 0.30 eV off, against 0.58 eV for predicting none, with barriers that were 0.16 eV too low on average, and nearly 0.4 eV on ZnS, ZnTe and CdTe. The difference between two contacts on one III–V crystal was worse than predicting none, and so was that between two nitrides or other such compounds on Si or Ge. On Ge, counting a later comparison, six of the seven contacts that were calculated under 0.35 eV measure 0.49 to 0.60. The ordered alloys, InAs, GaSb, AlSb, AlP, BP, BAs, BeTe, CdSe, the polar faces of CdS, compound contacts on any of these but Si and Ge, hole barriers, interface energies and the effect of changing the face are unchecked.", "properties": {"electron barrier": {"bar": "missed, with an error in a change of 0.42 eV, against a bar of 0.40 and 1.50 for predicting no change, once two partly finished cases are counted", "least_change_taken_as_resolved": "0.45 eV"}}, "failed": {"a barrier's change between two contacts on one III–V crystal": "an error in a change of 0.22 eV, against a bar of 0.40 and 0.17 for predicting no change", "a barrier's change between two nitrides or other such compounds on Si or Ge": "an error in a change of 0.36 eV, against a bar of 0.40 and 0.26 for predicting no change"}}, "notes": ["arsenic's chemical potential is against its layers as r²SCAN relaxed them, which lie much further apart than in grey arsenic", "every interface is clean and at 0 K; the search lets the outer 3 to 4 Å of each crystal mix, which for a reactive metal can take up most or all of the contact, as that may be only 11 Å thick", "the search is short and can miss the lowest arrangement, and the barriers have no image lowering or band bending", "the k-mesh is shifted to leave out the zone's centre, so states at a band's very edge aren't sampled; a negative barrier means that the Fermi level lies in the band, and its size is rough", "VASP supplied the band edges' small steps from the k-mesh to the true extrema, and the spin–orbit shift", "the two mixed elements' chemical potentials differ as the energies of formation of AlAs and GaAs do, or as nearly as the contact allows", "AlGaAs₂ is an ordered crystal, which stands for the alloy with equal parts", "a parent compound's calculated gap is 0.2 to 0.4 eV too narrow, so this crystal's is probably narrower than the real alloy's"], "caution": "Some of these results are doubtful; see the notes after them.", "electron_barrier_eV": 0.88, "hole_barrier_eV": 0.86, "hse06_band_gap_eV": 1.74, "interface_energy_J_per_m2": 0.75, "interface_energy_with_no_reservoir_J_per_m2": 1.03, "values_are": "means over the cells", "cells_without_a_result": 0, "barrier_standard_error_eV": 0.12, "barrier_standard_error_is": "from these cells' scatter", "chemical_potentials_against_the_elements_eV": {"Al": -0.79, "Ga": -0.45, "As": -0.45, "Ta": 0.0}, "cells": [{"contact_face": "(110)", "contact_strains_percent": [5.2, -0.8], "area_angstrom2": 48.4, "formula": "Al12As29Ga12Ta35", "electron_barrier_eV": 0.57, "hole_barrier_eV": 1.17, "interface_energy_J_per_m2": 0.67, "rough_electron_barriers_at_the_semiconductors_upper_and_lower_faces_from_the_field_in_its_middle_eV": [0.72, 0.42], "k_mesh": [6, 4, 1], "largest_force_eV_per_angstrom": 0.112, "relaxation_settled": true, "thickest_mixed_layer_angstrom": 0.4, "contact_atoms": 35, "contact_atoms_over_3.6_angstrom_from_the_semiconductors": 20, "structure_from_the_learned_potential": {"lattice_angstrom": [[4.015, 4.015, 0.0], [-8.029, 4.015, 0.0], [-2.561, -0.37, 38.202]], "species": ["Ta", "Ta", "Ta", "Ta", "Ta", "Ta", "Ta", "Ta", "Ta", "Ta", "Ta", "Ta", "As", "As", "As", "As", "Al", "Al", "Al", "As", "As", "As", "Ga", "Ga", "Ga", "As", "As", "As", "Al", "Al", "Al", "As", "As", "As", "Ga", "Ga", "Ga", "As", "As", "As", "Al", "Al", "Al", "As", "As", "As", "Ga", "Ga", "Ga", "As", "As", "As", "Al", "Al", "Al", "As", "As", "As", "Ga", "Ga", "Ga", "As", "As", "As", "Ta", "Ta", "Ta", "Ta", "Ta", "As", "Ta", "Ta", "Ta", "Ta", "Ta", "Ta", "Ta", "Ta", "Ta", "Ta", "Ta", "Ta", "Ta", "Ta", "Ta", "Ta", "Ta", "Ta"], "cartesian_positions_angstrom": [[0.378, 2.376, -15.799], [-0.297, 5.67, -15.788], [-2.968, 7.045, -15.765], [-4.973, 5.016, -15.756], [2.376, 4.392, -15.751], [-2.292, 3.649, -15.745], [0.723, 0.809, -13.581], [-4.637, 3.234, -13.55], [-2.662, 5.3, -13.505], [2.756, 2.762, -13.488], [0.033, 4.011, -13.478], [-1.966, 2.001, -13.374], [-2.945, 7.145, -11.719], [-5.091, 4.908, -11.705], [-1.739, 3.875, -11.483], [1.724, 4.146, -11.456], [-1.998, 2.01, -9.975], [-2.089, 5.78, -9.895], [2.097, 2.256, -9.878], [-4.034, 2.046, -8.603], [0.026, 1.978, -8.59], [-4.005, 6.028, -8.409], [0.001, 4.02, -7.157], [-4.048, 3.99, -7.058], [0.036, 0.034, -7.051], [-6.018, 4.014, -5.638], [1.996, 4.022, -5.703], [-1.994, 4.007, -5.704], [-2.007, 6.022, -4.256], [2.007, 2.007, -4.256], [-2.007, 2.007, -4.256], [0.0, 6.022, -2.844], [-4.015, 6.022, -2.844], [0.0, 2.007, -2.844], [-4.015, 4.015, -1.422], [0.0, 0.0, -1.422], [0.0, 4.015, -1.422], [-6.022, 4.015, 0.0], [2.007, 4.015, 0.0], [-2.007, 4.015, 0.0], [-2.007, 6.022, 1.411], [2.007, 2.007, 1.411], [-2.007, 2.007, 1.411], [0.0, 6.022, 2.822], [-4.015, 6.022, 2.822], [0.0, 2.007, 2.822], [-4.015, 4.015, 4.245], [0.0, 0.0, 4.245], [0.0, 4.015, 4.245], [-6.025, 4.002, 5.68], [2.01, 4.014, 5.682], [-2.006, 4.015, 5.679], [2.002, 1.998, 7.07], [-1.999, 2.013, 7.081], [-2.019, 6.013, 7.094], [-4.012, 2.03, 8.499], [0.013, 1.995, 8.501], [-4.04, 5.997, 8.522], [0.018, 4.027, 9.858], [-7.98, 4.0, 9.901], [-4.054, 4.005, 9.958], [-1.956, 3.956, 11.321], [2.041, 4.13, 11.376], [-6.058, 3.845, 11.448], [-2.178, 2.027, 13.197], [-0.019, 3.78, 13.211], [-5.484, 6.378, 13.231], [-2.543, 5.663, 13.248], [0.268, 0.571, 13.288], [-4.255, 3.651, 13.638], [-0.445, 5.692, 15.43], [2.154, 4.278, 15.482], [0.17, 2.268, 15.512], [-2.378, 3.703, 15.573], [-3.242, 7.012, 15.576], [-5.191, 4.999, 15.616], [2.499, 2.66, 17.853], [-2.833, 5.324, 17.843], [-0.173, 3.983, 17.802], [0.485, 0.648, 17.845], [-4.845, 3.315, 17.812], [-2.192, 1.973, 17.816], [-5.203, 4.978, 20.146], [-2.516, 3.651, 20.134], [0.167, 2.322, 20.137], [-3.193, 6.992, 20.137], [-0.513, 5.661, 20.125], [2.167, 4.328, 20.127]]}, "structure_relaxed_in_r2scan": {"lattice_angstrom": [[4.015, 4.015, 0.0], [-8.029, 4.015, 0.0], [-2.53, -0.375, 38.167]], "species": ["Ta", "Ta", "Ta", "Ta", "Ta", "Ta", "Ta", "Ta", "Ta", "Ta", "Ta", "Ta", "As", "As", "As", "As", "Al", "Al", "Al", "As", "As", "As", "Ga", "Ga", "Ga", "As", "As", "As", "Al", "Al", "Al", "As", "As", "As", "Ga", "Ga", "Ga", "As", "As", "As", "Al", "Al", "Al", "As", "As", "As", "Ga", "Ga", "Ga", "As", "As", "As", "Al", "Al", "Al", "As", "As", "As", "Ga", "Ga", "Ga", "As", "As", "As", "Ta", "Ta", "Ta", "Ta", "Ta", "As", "Ta", "Ta", "Ta", "Ta", "Ta", "Ta", "Ta", "Ta", "Ta", "Ta", "Ta", "Ta", "Ta", "Ta", "Ta", "Ta", "Ta", "Ta"], "cartesian_positions_angstrom": [[0.36, 2.377, -15.793], [-0.312, 5.667, -15.794], [-2.992, 7.031, -15.74], [-4.988, 5.026, -15.747], [2.373, 4.39, -15.737], [-2.319, 3.656, -15.748], [0.692, 0.833, -13.567], [-4.668, 3.189, -13.565], [-2.677, 5.25, -13.483], [2.717, 2.797, -13.489], [0.013, 4.028, -13.48], [-1.986, 2.012, -13.372], [-2.947, 7.153, -11.727], [-5.02, 4.912, -11.732], [-1.658, 3.872, -11.428], [1.7, 4.164, -11.435], [-1.999, 2.01, -9.964], [-2.078, 5.792, -9.914], [2.096, 2.244, -9.917], [-4.036, 2.05, -8.578], [0.037, 1.968, -8.58], [-4.008, 6.025, -8.413], [0.005, 4.017, -7.16], [-4.045, 3.997, -7.057], [0.039, 0.022, -7.056], [-6.018, 4.015, -5.629], [1.999, 4.022, -5.694], [-1.992, 4.008, -5.695], [-2.007, 6.022, -4.256], [2.007, 2.007, -4.256], [-2.007, 2.007, -4.256], [0.0, 6.022, -2.844], [-4.015, 6.022, -2.844], [0.0, 2.007, -2.844], [-4.015, 4.015, -1.422], [0.0, 0.0, -1.422], [0.0, 4.015, -1.422], [-6.022, 4.015, 0.0], [2.007, 4.015, 0.0], [-2.007, 4.015, 0.0], [-2.007, 6.022, 1.411], [2.007, 2.007, 1.411], [-2.007, 2.007, 1.411], [0.0, 6.022, 2.822], [-4.015, 6.022, 2.822], [0.0, 2.007, 2.822], [-4.015, 4.015, 4.245], [0.0, 0.0, 4.245], [0.0, 4.015, 4.245], [-6.026, 3.999, 5.659], [2.006, 4.021, 5.662], [-2.01, 4.025, 5.658], [1.999, 1.998, 7.054], [-2.022, 2.025, 7.07], [-2.025, 6.016, 7.098], [-4.019, 2.037, 8.497], [-0.003, 2.022, 8.455], [-4.054, 6.006, 8.495], [0.026, 4.023, 9.874], [-8.002, 4.031, 9.861], [-4.071, 4.03, 9.964], [-1.959, 3.966, 11.304], [2.037, 4.132, 11.407], [-6.109, 3.923, 11.392], [-2.123, 2.067, 13.203], [-0.031, 3.818, 13.252], [-5.475, 6.315, 13.246], [-2.557, 5.624, 13.268], [0.243, 0.505, 13.317], [-4.337, 3.542, 13.642], [-0.428, 5.665, 15.509], [2.193, 4.285, 15.499], [0.185, 2.281, 15.534], [-2.401, 3.689, 15.583], [-3.2, 6.989, 15.593], [-5.158, 5.007, 15.643], [2.519, 2.662, 17.881], [-2.798, 5.322, 17.858], [-0.145, 3.963, 17.825], [0.5, 0.666, 17.841], [-4.82, 3.321, 17.824], [-2.169, 1.967, 17.828], [-5.197, 4.976, 20.146], [-2.5, 3.648, 20.135], [0.2, 2.327, 20.117], [-3.185, 6.981, 20.13], [-0.492, 5.655, 20.123], [2.194, 4.336, 20.137]]}}, {"contact_face": "(211)", "contact_strains_percent": [1.2, -0.8], "area_angstrom2": 80.6, "formula": "Al20As45Ga20Ta57", "electron_barrier_eV": 1.02, "hole_barrier_eV": 0.72, "interface_energy_J_per_m2": 0.73, "rough_electron_barriers_at_the_semiconductors_upper_and_lower_faces_from_the_field_in_its_middle_eV": [1.28, 0.75], "k_mesh": [6, 2, 1], "largest_force_eV_per_angstrom": 0.048, "relaxation_settled": true, "thickest_mixed_layer_angstrom": 1.5, "contact_atoms": 57, "contact_atoms_over_3.6_angstrom_from_the_semiconductors": 28, "structure_from_the_learned_potential": {"lattice_angstrom": [[4.015, 4.015, 0.0], [-12.044, 8.029, 0.0], [2.562, -1.676, 36.727]], "species": ["Ta", "Ta", "Ta", "Ta", "Ta", "Ta", "Ta", "Ta", "Ta", "Ta", "Ta", "Ta", "As", "As", "Ta", "Ta", "Ta", "Ta", "As", "As", "As", "Ta", "Al", "Al", "Al", "Al", "Al", "As", "As", "As", "As", "As", "Ga", "Ga", "Ga", "Ga", "Ga", "As", "As", "As", "As", "As", "Al", "Al", "Al", "Al", "Al", "As", "As", "As", "As", "As", "Ga", "Ga", "Ga", "Ga", "Ga", "As", "As", "As", "As", "As", "Al", "Al", "Al", "Al", "Al", "As", "As", "As", "As", "As", "Ga", "Ga", "Ga", "Ga", "Ga", "As", "As", "As", "As", "As", "Al", "Al", "Al", "Al", "Al", "As", "As", "As", "As", "As", "Ga", "Ga", "Ga", "Ga", "Ga", "As", "As", "As", "Ta", "Ta", "Ta", "Ta", "As", "As", "Ta", "Ta", "Ta", "Ta", "Ta", "Ta", "Ta", "Ta", "Ta", "Ta", "Ta", "Ta", "Ta", "Ta", "Ta", "Ta", "Ta", "Ta", "Ta", "Ta", "Ta", "Ta", "Ta", "Ta", "Ta", "Ta", "Ta", "Ta", "Ta", "Ta", "Ta", "Ta", "Ta", "Ta", "Ta", "Ta"], "cartesian_positions_angstrom": [[-2.057, 4.94, -15.127], [-5.398, 8.188, -14.916], [-4.096, 2.89, -15.006], [3.304, 3.448, -14.993], [1.261, 1.447, -14.975], [-7.446, 6.14, -14.813], [0.255, 3.861, -13.797], [-1.769, 1.886, -13.801], [-8.391, 8.455, -13.554], [-3.197, 7.121, -13.504], [-5.194, 5.079, -13.476], [-6.424, 10.483, -13.496], [-2.727, 4.277, -12.703], [-5.915, 7.562, -12.392], [2.467, 2.741, -12.44], [-0.628, 6.184, -12.385], [0.4, 0.803, -12.355], [-8.034, 5.666, -12.021], [1.669, 4.992, -11.394], [-9.446, 7.875, -11.228], [-2.185, 7.863, -11.172], [-0.586, 3.304, -11.277], [-7.406, 10.199, -10.963], [1.836, 1.976, -9.911], [-1.849, 5.388, -9.896], [-6.013, 5.913, -9.879], [-2.22, 2.588, -9.355], [-8.189, 5.969, -8.831], [-3.937, 5.987, -8.637], [-8.085, 9.989, -8.606], [-0.041, 2.084, -8.37], [-0.195, 6.06, -8.215], [-3.988, 8.076, -7.254], [-7.979, 7.92, -7.248], [-7.977, 11.969, -7.124], [-4.11, 4.14, -6.983], [0.05, 4.042, -6.892], [-9.97, 8.016, -5.731], [-2.101, 8.055, -5.648], [-5.994, 8.012, -5.761], [2.102, 4.009, -5.629], [-2.044, 4.02, -5.627], [-6.022, 10.037, -4.256], [-2.007, 6.022, -4.256], [-6.022, 6.022, -4.256], [-10.037, 10.037, -4.256], [-2.007, 2.007, -4.256], [-8.029, 6.022, -2.844], [0.0, 6.022, -2.844], [-4.015, 6.022, -2.844], [-8.029, 10.037, -2.844], [0.0, 2.007, -2.844], [-8.029, 8.029, -1.422], [-4.015, 4.015, -1.422], [-4.015, 8.029, -1.422], [0.0, 0.0, -1.422], [0.0, 4.015, -1.422], [-10.037, 8.029, 0.0], [-2.007, 8.029, 0.0], [-6.022, 8.029, 0.0], [2.007, 4.015, 0.0], [-2.007, 4.015, 0.0], [-6.022, 10.037, 1.411], [-2.007, 6.022, 1.411], [-6.022, 6.022, 1.411], [-10.037, 10.037, 1.411], [-2.007, 2.007, 1.411], [-8.029, 6.022, 2.822], [0.0, 6.022, 2.822], [-4.015, 6.022, 2.822], [-8.029, 10.037, 2.822], [0.0, 2.007, 2.822], [-8.029, 8.029, 4.245], [-4.015, 4.015, 4.245], [-4.015, 8.029, 4.245], [0.0, 0.0, 4.245], [0.0, 4.015, 4.245], [-10.034, 8.042, 5.69], [-2.018, 8.009, 5.654], [-6.011, 7.98, 5.668], [1.995, 4.066, 5.635], [-1.995, 4.0, 5.71], [1.954, 2.099, 7.044], [-5.997, 9.99, 7.05], [-6.028, 5.964, 7.092], [-2.003, 6.039, 7.095], [-1.978, 1.977, 7.152], [-8.052, 10.117, 8.346], [-0.004, 6.055, 8.522], [-4.025, 5.927, 8.511], [-8.017, 5.998, 8.533], [0.032, 1.99, 8.592], [-8.739, 8.132, 9.624], [-4.186, 7.966, 9.892], [-0.43, 4.033, 9.931], [-11.319, 7.961, 9.911], [-3.442, 4.004, 10.007], [1.784, 4.351, 11.308], [-6.94, 8.921, 11.389], [-2.275, 6.936, 11.463], [0.135, 6.177, 12.184], [-8.455, 10.88, 12.298], [-1.917, 4.178, 12.294], [-4.98, 7.574, 12.433], [-10.451, 8.91, 12.682], [-7.129, 5.831, 12.735], [-4.908, 4.501, 13.577], [0.583, 3.263, 13.561], [-6.004, 10.021, 13.64], [-1.416, 1.274, 13.626], [-8.041, 8.07, 13.694], [-2.862, 6.398, 13.85], [-0.465, 5.501, 14.931], [-2.528, 3.509, 14.939], [-9.147, 10.31, 14.957], [-5.801, 6.872, 15.031], [-3.822, 8.861, 15.087], [-11.161, 8.23, 15.086], [-6.799, 9.244, 16.339], [1.866, 4.557, 16.303], [-5.537, 3.79, 16.35], [-8.806, 7.237, 16.347], [-0.148, 2.557, 16.287], [-3.553, 5.793, 16.442], [-7.825, 11.589, 17.702], [-3.189, 2.849, 17.699], [-6.52, 6.157, 17.734], [-9.827, 9.579, 17.664], [-1.179, 4.85, 17.712], [-4.516, 8.166, 17.772], [-0.838, 1.908, 19.02], [-4.197, 5.144, 19.122], [-7.492, 8.524, 19.055], [1.176, 3.909, 18.978], [-2.183, 7.155, 19.104], [-9.496, 6.517, 19.055], [-1.886, 4.191, 20.485], [-5.162, 7.471, 20.466], [-8.513, 10.919, 20.332], [0.13, 6.197, 20.491], [-7.168, 5.468, 20.487], [-10.516, 8.906, 20.307]]}, "structure_relaxed_in_r2scan": {"lattice_angstrom": [[4.015, 4.015, 0.0], [-12.044, 8.029, 0.0], [2.637, -1.625, 36.719]], "species": ["Ta", "Ta", "Ta", "Ta", "Ta", "Ta", "Ta", "Ta", "Ta", "Ta", "Ta", "Ta", "As", "As", "Ta", "Ta", "Ta", "Ta", "As", "As", "As", "Ta", "Al", "Al", "Al", "Al", "Al", "As", "As", "As", "As", "As", "Ga", "Ga", "Ga", "Ga", "Ga", "As", "As", "As", "As", "As", "Al", "Al", "Al", "Al", "Al", "As", "As", "As", "As", "As", "Ga", "Ga", "Ga", "Ga", "Ga", "As", "As", "As", "As", "As", "Al", "Al", "Al", "Al", "Al", "As", "As", "As", "As", "As", "Ga", "Ga", "Ga", "Ga", "Ga", "As", "As", "As", "As", "As", "Al", "Al", "Al", "Al", "Al", "As", "As", "As", "As", "As", "Ga", "Ga", "Ga", "Ga", "Ga", "As", "As", "As", "Ta", "Ta", "Ta", "Ta", "As", "As", "Ta", "Ta", "Ta", "Ta", "Ta", "Ta", "Ta", "Ta", "Ta", "Ta", "Ta", "Ta", "Ta", "Ta", "Ta", "Ta", "Ta", "Ta", "Ta", "Ta", "Ta", "Ta", "Ta", "Ta", "Ta", "Ta", "Ta", "Ta", "Ta", "Ta", "Ta", "Ta", "Ta", "Ta", "Ta", "Ta"], "cartesian_positions_angstrom": [[-2.046, 4.896, -15.151], [-5.397, 8.194, -14.902], [-4.09, 2.87, -15.042], [3.302, 3.453, -14.985], [1.267, 1.454, -14.962], [-7.42, 6.14, -14.799], [0.217, 3.832, -13.781], [-1.781, 1.846, -13.798], [-8.385, 8.468, -13.552], [-3.168, 7.079, -13.538], [-5.179, 5.037, -13.499], [-6.437, 10.505, -13.49], [-2.676, 4.244, -12.706], [-5.934, 7.458, -12.355], [2.48, 2.733, -12.388], [-0.592, 6.153, -12.367], [0.412, 0.817, -12.322], [-8.167, 5.588, -12.013], [1.669, 5.004, -11.354], [-9.436, 7.915, -11.212], [-2.211, 7.82, -11.197], [-0.557, 3.349, -11.23], [-7.334, 10.221, -10.897], [1.895, 2.039, -9.85], [-1.886, 5.426, -9.885], [-5.976, 5.922, -9.998], [-2.245, 2.601, -9.349], [-8.135, 5.965, -8.847], [-3.962, 5.969, -8.624], [-8.055, 9.987, -8.555], [-0.053, 2.076, -8.381], [-0.202, 6.049, -8.197], [-3.993, 8.071, -7.271], [-7.984, 7.893, -7.241], [-7.963, 11.976, -7.102], [-4.134, 4.123, -6.973], [0.042, 4.024, -6.893], [-9.964, 8.014, -5.713], [-2.121, 8.054, -5.641], [-5.992, 8.01, -5.76], [2.096, 4.011, -5.628], [-2.055, 4.021, -5.628], [-6.022, 10.037, -4.256], [-2.007, 6.022, -4.256], [-6.022, 6.022, -4.256], [-10.037, 10.037, -4.256], [-2.007, 2.007, -4.256], [-8.029, 6.022, -2.844], [0.0, 6.022, -2.844], [-4.015, 6.022, -2.844], [-8.029, 10.037, -2.844], [0.0, 2.007, -2.844], [-8.029, 8.029, -1.422], [-4.015, 4.015, -1.422], [-4.015, 8.029, -1.422], [0.0, 0.0, -1.422], [0.0, 4.015, -1.422], [-10.037, 8.029, 0.0], [-2.007, 8.029, 0.0], [-6.022, 8.029, 0.0], [2.007, 4.015, 0.0], [-2.007, 4.015, 0.0], [-6.022, 10.037, 1.411], [-2.007, 6.022, 1.411], [-6.022, 6.022, 1.411], [-10.037, 10.037, 1.411], [-2.007, 2.007, 1.411], [-8.029, 6.022, 2.822], [0.0, 6.022, 2.822], [-4.015, 6.022, 2.822], [-8.029, 10.037, 2.822], [0.0, 2.007, 2.822], [-8.029, 8.029, 4.245], [-4.015, 4.015, 4.245], [-4.015, 8.029, 4.245], [0.0, 0.0, 4.245], [0.0, 4.015, 4.245], [-10.033, 8.056, 5.678], [-2.017, 8.009, 5.643], [-6.015, 7.987, 5.654], [1.996, 4.067, 5.628], [-1.999, 3.998, 5.695], [1.956, 2.107, 7.054], [-5.998, 10.002, 7.036], [-6.028, 5.966, 7.072], [-2.02, 6.034, 7.086], [-1.97, 1.979, 7.146], [-8.039, 10.147, 8.349], [-0.013, 6.049, 8.498], [-4.044, 5.924, 8.512], [-8.01, 6.0, 8.504], [0.032, 1.983, 8.608], [-8.727, 8.134, 9.606], [-4.205, 7.988, 9.874], [-0.398, 4.047, 9.931], [-11.258, 7.956, 9.937], [-3.5, 3.985, 9.993], [1.892, 4.399, 11.245], [-6.935, 8.916, 11.346], [-2.276, 6.929, 11.403], [0.152, 6.127, 12.165], [-8.458, 10.848, 12.265], [-1.912, 4.12, 12.224], [-5.022, 7.532, 12.407], [-10.492, 8.906, 12.638], [-7.114, 5.778, 12.693], [-4.892, 4.492, 13.544], [0.567, 3.245, 13.557], [-6.037, 9.977, 13.622], [-1.41, 1.256, 13.585], [-8.074, 8.029, 13.66], [-2.869, 6.437, 13.796], [-0.499, 5.506, 14.893], [-2.54, 3.498, 14.896], [-9.154, 10.272, 14.98], [-5.806, 6.864, 15.026], [-3.826, 8.858, 15.08], [-11.17, 8.208, 15.063], [-6.786, 9.245, 16.332], [1.855, 4.544, 16.265], [-5.528, 3.796, 16.322], [-8.797, 7.247, 16.352], [-0.165, 2.542, 16.261], [-3.551, 5.802, 16.37], [-7.794, 11.589, 17.687], [-3.171, 2.844, 17.681], [-6.493, 6.176, 17.713], [-9.817, 9.584, 17.634], [-1.18, 4.867, 17.662], [-4.49, 8.187, 17.747], [-0.801, 1.918, 19.022], [-4.16, 5.178, 19.124], [-7.458, 8.56, 19.058], [1.194, 3.923, 18.961], [-2.149, 7.184, 19.09], [-9.449, 6.526, 19.061], [-1.826, 4.211, 20.459], [-5.096, 7.539, 20.476], [-8.458, 10.947, 20.37], [0.167, 6.217, 20.467], [-7.093, 5.517, 20.515], [-10.461, 8.928, 20.3]]}}, {"contact_face": "(211)", "contact_strains_percent": [4.5, -4.0], "area_angstrom2": 80.6, "formula": "Al20As47Ga20Ta57", "electron_barrier_eV": 1.1, "hole_barrier_eV": 0.64, "interface_energy_J_per_m2": 0.67, "rough_electron_barriers_at_the_semiconductors_upper_and_lower_faces_from_the_field_in_its_middle_eV": [1.18, 1.02], "k_mesh": [4, 4, 1], "largest_force_eV_per_angstrom": 0.087, "relaxation_settled": true, "thickest_mixed_layer_angstrom": 1.6, "contact_atoms": 57, "contact_atoms_over_3.6_angstrom_from_the_semiconductors": 30, "structure_from_the_learned_potential": {"lattice_angstrom": [[4.015, 8.029, 0.0], [-8.029, 4.015, 0.0], [1.575, -5.168, 37.477]], "species": ["Ta", "Ta", "Ta", "Ta", "Ta", "Ta", "Ta", "Ta", "Ta", "Ta", "Ta", "Ta", "As", "As", "Ta", "Ta", "Ta", "Ta", "As", "Ta", "As", "As", "As", "Al", "Al", "Al", "Al", "Al", "As", "As", "As", "As", "As", "Ga", "Ga", "Ga", "Ga", "Ga", "As", "As", "As", "As", "As", "Al", "Al", "Al", "Al", "Al", "As", "As", "As", "As", "As", "Ga", "Ga", "Ga", "Ga", "Ga", "As", "As", "As", "As", "As", "Al", "Al", "Al", "Al", "Al", "As", "As", "As", "As", "As", "Ga", "Ga", "Ga", "Ga", "Ga", "As", "As", "As", "As", "As", "Al", "Al", "Al", "Al", "Al", "As", "As", "As", "As", "As", "Ga", "Ga", "Ga", "Ga", "Ga", "As", "As", "As", "As", "Ta", "Ta", "Ta", "Ta", "As", "As", "Ta", "Ta", "Ta", "Ta", "Ta", "Ta", "Ta", "Ta", "Ta", "Ta", "Ta", "Ta", "Ta", "Ta", "Ta", "Ta", "Ta", "Ta", "Ta", "Ta", "Ta", "Ta", "Ta", "Ta", "Ta", "Ta", "Ta", "Ta", "Ta", "Ta", "Ta", "Ta", "Ta", "Ta", "Ta", "Ta"], "cartesian_positions_angstrom": [[-3.105, 11.133, -15.482], [-4.478, 8.404, -15.42], [-5.808, 5.802, -15.378], [-1.803, 3.842, -15.271], [-0.443, 6.454, -15.196], [0.892, 9.097, -15.204], [-0.271, 1.934, -14.171], [-4.316, 3.845, -14.072], [1.129, 4.529, -13.926], [2.668, 7.178, -13.848], [-2.919, 6.537, -13.786], [-1.653, 9.245, -13.766], [-6.771, 4.062, -13.053], [-4.271, 8.857, -12.897], [0.215, 7.271, -12.654], [-5.503, 6.427, -12.641], [-2.714, 2.011, -12.6], [-1.33, 4.539, -12.359], [-3.819, 4.572, -11.698], [-0.02, 1.884, -11.462], [-1.993, 7.285, -11.379], [2.268, 7.928, -11.229], [1.1, 4.318, -11.25], [-0.808, 9.546, -10.918], [-5.762, 5.95, -9.943], [-2.088, 2.892, -9.912], [2.032, 6.005, -9.636], [-1.892, 5.566, -9.617], [-3.771, 9.963, -8.725], [-4.018, 2.057, -8.6], [0.039, 1.985, -8.668], [-3.948, 6.062, -8.361], [0.043, 6.095, -8.288], [-4.041, 11.923, -7.264], [-3.997, 8.175, -7.09], [0.032, 3.985, -7.068], [-4.126, 4.013, -7.05], [0.036, 8.143, -7.009], [-6.121, 4.01, -5.677], [2.035, 4.004, -5.652], [2.072, 8.046, -5.681], [-2.033, 3.981, -5.696], [-2.003, 8.059, -5.647], [-2.007, 10.037, -4.256], [-6.022, 6.022, -4.256], [2.007, 6.022, -4.256], [-2.007, 2.007, -4.256], [-2.007, 6.022, -4.256], [0.0, 10.037, -2.844], [-4.015, 6.022, -2.844], [-4.015, 10.037, -2.844], [0.0, 2.007, -2.844], [0.0, 6.022, -2.844], [-4.015, 4.015, -1.422], [-4.015, 8.029, -1.422], [0.0, 0.0, -1.422], [0.0, 4.015, -1.422], [0.0, 8.029, -1.422], [-6.022, 4.015, 0.0], [2.007, 4.015, 0.0], [2.007, 8.029, 0.0], [-2.007, 4.015, 0.0], [-2.007, 8.029, 0.0], [-2.007, 10.037, 1.411], [-6.022, 6.022, 1.411], [2.007, 6.022, 1.411], [-2.007, 2.007, 1.411], [-2.007, 6.022, 1.411], [0.0, 10.037, 2.822], [-4.015, 6.022, 2.822], [-4.015, 10.037, 2.822], [0.0, 2.007, 2.822], [0.0, 6.022, 2.822], [-4.015, 4.015, 4.245], [-4.015, 8.029, 4.245], [0.0, 0.0, 4.245], [0.0, 4.015, 4.245], [0.0, 8.029, 4.245], [-6.022, 3.992, 5.687], [2.006, 3.971, 5.638], [1.999, 8.035, 5.694], [-2.005, 4.051, 5.64], [-1.998, 8.035, 5.706], [2.018, 5.953, 7.032], [-2.028, 2.082, 7.052], [-6.036, 6.005, 7.084], [-2.0, 6.011, 7.11], [-1.994, 10.037, 7.145], [-4.035, 5.992, 8.483], [-0.048, 2.026, 8.476], [-4.048, 10.01, 8.498], [0.057, 5.964, 8.502], [-3.974, 2.044, 8.572], [0.77, 7.982, 9.733], [3.295, 8.041, 9.734], [-3.821, 7.997, 9.939], [0.01, 3.979, 10.005], [-4.242, 4.04, 10.065], [-0.851, 8.157, 11.58], [-7.135, 4.002, 11.66], [-5.764, 7.165, 11.699], [-2.222, 4.849, 11.716], [-3.175, 7.773, 12.557], [-4.553, 5.07, 12.612], [-0.188, 3.599, 12.67], [-1.651, 10.376, 12.766], [-1.504, 1.274, 12.912], [1.033, 5.962, 13.192], [-4.332, 10.791, 13.898], [-6.939, 5.382, 13.949], [-1.502, 6.078, 13.97], [0.056, 8.627, 13.999], [-2.858, 3.364, 14.01], [-5.502, 8.048, 14.124], [-2.661, 8.828, 15.218], [-5.351, 3.446, 15.294], [-3.981, 6.076, 15.317], [0.041, 4.186, 15.393], [-1.246, 1.533, 15.498], [1.414, 6.82, 15.618], [-3.764, 11.596, 16.675], [0.257, 9.584, 16.708], [-5.055, 8.924, 16.773], [-1.107, 6.935, 16.706], [-6.427, 6.26, 16.725], [-2.423, 4.236, 16.713], [-2.217, 9.684, 18.024], [1.85, 7.735, 18.183], [-3.555, 6.993, 18.05], [0.502, 5.028, 18.093], [-4.905, 4.333, 18.064], [-0.829, 2.366, 18.166], [-0.669, 7.766, 19.422], [-4.642, 9.802, 19.468], [-1.999, 5.069, 19.388], [-5.988, 7.114, 19.495], [-3.349, 2.413, 19.407], [-7.323, 4.453, 19.492], [0.922, 5.847, 20.78], [-3.134, 7.855, 20.742], [-0.404, 3.216, 20.911], [-4.437, 5.199, 20.843], [2.256, 8.554, 20.862], [-1.788, 10.559, 20.791]]}, "structure_relaxed_in_r2scan": {"lattice_angstrom": [[4.015, 8.029, 0.0], [-8.029, 4.015, 0.0], [1.556, -5.146, 37.434]], "species": ["Ta", "Ta", "Ta", "Ta", "Ta", "Ta", "Ta", "Ta", "Ta", "Ta", "Ta", "Ta", "As", "As", "Ta", "Ta", "Ta", "Ta", "As", "Ta", "As", "As", "As", "Al", "Al", "Al", "Al", "Al", "As", "As", "As", "As", "As", "Ga", "Ga", "Ga", "Ga", "Ga", "As", "As", "As", "As", "As", "Al", "Al", "Al", "Al", "Al", "As", "As", "As", "As", "As", "Ga", "Ga", "Ga", "Ga", "Ga", "As", "As", "As", "As", "As", "Al", "Al", "Al", "Al", "Al", "As", "As", "As", "As", "As", "Ga", "Ga", "Ga", "Ga", "Ga", "As", "As", "As", "As", "As", "Al", "Al", "Al", "Al", "Al", "As", "As", "As", "As", "As", "Ga", "Ga", "Ga", "Ga", "Ga", "As", "As", "As", "As", "Ta", "Ta", "Ta", "Ta", "As", "As", "Ta", "Ta", "Ta", "Ta", "Ta", "Ta", "Ta", "Ta", "Ta", "Ta", "Ta", "Ta", "Ta", "Ta", "Ta", "Ta", "Ta", "Ta", "Ta", "Ta", "Ta", "Ta", "Ta", "Ta", "Ta", "Ta", "Ta", "Ta", "Ta", "Ta", "Ta", "Ta", "Ta", "Ta", "Ta", "Ta"], "cartesian_positions_angstrom": [[-3.092, 11.118, -15.536], [-4.473, 8.377, -15.414], [-5.807, 5.775, -15.359], [-1.8, 3.814, -15.301], [-0.431, 6.418, -15.242], [0.906, 9.061, -15.229], [-0.274, 1.914, -14.192], [-4.296, 3.804, -14.063], [1.118, 4.511, -13.959], [2.694, 7.104, -13.91], [-2.9, 6.52, -13.805], [-1.624, 9.212, -13.807], [-6.754, 4.09, -13.099], [-4.259, 8.789, -12.84], [0.305, 7.243, -12.69], [-5.491, 6.405, -12.607], [-2.664, 1.977, -12.613], [-1.312, 4.535, -12.431], [-3.781, 4.567, -11.683], [0.012, 2.002, -11.452], [-1.878, 7.293, -11.403], [2.372, 7.923, -11.29], [1.106, 4.373, -11.281], [-0.713, 9.528, -10.936], [-5.766, 5.94, -9.888], [-2.123, 2.86, -9.931], [2.018, 6.061, -9.676], [-1.95, 5.591, -9.635], [-3.788, 9.972, -8.724], [-4.058, 2.067, -8.595], [0.031, 1.988, -8.644], [-3.962, 6.076, -8.324], [0.023, 6.085, -8.318], [-4.061, 11.916, -7.249], [-4.004, 8.2, -7.077], [0.041, 3.989, -7.07], [-4.131, 4.018, -7.029], [0.019, 8.134, -7.022], [-6.134, 4.011, -5.672], [2.03, 4.008, -5.647], [2.05, 8.045, -5.681], [-2.03, 3.984, -5.698], [-2.008, 8.058, -5.649], [-2.007, 10.037, -4.256], [-6.022, 6.022, -4.256], [2.007, 6.022, -4.256], [-2.007, 2.007, -4.256], [-2.007, 6.022, -4.256], [0.0, 10.037, -2.844], [-4.015, 6.022, -2.844], [-4.015, 10.037, -2.844], [0.0, 2.007, -2.844], [0.0, 6.022, -2.844], [-4.015, 4.015, -1.422], [-4.015, 8.029, -1.422], [0.0, 0.0, -1.422], [0.0, 4.015, -1.422], [0.0, 8.029, -1.422], [-6.022, 4.015, 0.0], [2.007, 4.015, 0.0], [2.007, 8.029, 0.0], [-2.007, 4.015, 0.0], [-2.007, 8.029, 0.0], [-2.007, 10.037, 1.411], [-6.022, 6.022, 1.411], [2.007, 6.022, 1.411], [-2.007, 2.007, 1.411], [-2.007, 6.022, 1.411], [0.0, 10.037, 2.822], [-4.015, 6.022, 2.822], [-4.015, 10.037, 2.822], [0.0, 2.007, 2.822], [0.0, 6.022, 2.822], [-4.015, 4.015, 4.245], [-4.015, 8.029, 4.245], [0.0, 0.0, 4.245], [0.0, 4.015, 4.245], [0.0, 8.029, 4.245], [-6.016, 3.988, 5.674], [2.01, 3.968, 5.634], [2.001, 8.026, 5.69], [-2.004, 4.048, 5.636], [-1.997, 8.028, 5.704], [2.023, 5.944, 7.044], [-2.019, 2.076, 7.05], [-6.009, 5.997, 7.075], [-1.99, 6.002, 7.118], [-1.979, 10.036, 7.14], [-4.02, 5.976, 8.51], [-0.019, 1.997, 8.45], [-4.027, 10.013, 8.504], [0.06, 5.933, 8.516], [-3.964, 2.054, 8.575], [0.767, 7.978, 9.731], [3.295, 8.036, 9.743], [-3.835, 8.005, 9.932], [0.046, 3.918, 9.981], [-4.239, 4.019, 10.107], [-0.858, 8.172, 11.579], [-7.178, 4.019, 11.699], [-5.677, 7.227, 11.629], [-2.245, 4.898, 11.718], [-3.157, 7.904, 12.592], [-4.559, 5.131, 12.648], [-0.192, 3.66, 12.644], [-1.615, 10.421, 12.73], [-1.513, 1.361, 12.858], [1.007, 5.985, 13.163], [-4.361, 10.791, 13.926], [-6.968, 5.387, 13.969], [-1.536, 6.1, 13.985], [0.071, 8.672, 14.002], [-2.891, 3.381, 13.998], [-5.528, 8.066, 14.102], [-2.684, 8.835, 15.219], [-5.375, 3.465, 15.308], [-4.02, 6.092, 15.306], [0.013, 4.198, 15.394], [-1.285, 1.509, 15.498], [1.364, 6.81, 15.637], [-3.776, 11.608, 16.712], [0.23, 9.581, 16.676], [-5.081, 8.921, 16.767], [-1.142, 6.934, 16.693], [-6.481, 6.248, 16.722], [-2.444, 4.23, 16.695], [-2.244, 9.699, 17.98], [1.835, 7.751, 18.185], [-3.584, 7.002, 17.997], [0.469, 5.02, 18.096], [-4.923, 4.341, 18.003], [-0.853, 2.349, 18.17], [-0.676, 7.788, 19.378], [-4.658, 9.818, 19.443], [-2.016, 5.076, 19.334], [-6.001, 7.1, 19.462], [-3.344, 2.43, 19.354], [-7.324, 4.446, 19.461], [0.927, 5.859, 20.763], [-3.161, 7.874, 20.663], [-0.399, 3.223, 20.89], [-4.438, 5.189, 20.764], [2.235, 8.576, 20.853], [-1.772, 10.578, 20.743]]}}, {"contact_face": "(110)", "contact_strains_percent": [3.9, 0.5], "area_angstrom2": 80.6, "formula": "Al20As45Ga20Ta62", "electron_barrier_eV": 0.84, "hole_barrier_eV": 0.9, "interface_energy_J_per_m2": 0.93, "rough_electron_barriers_at_the_semiconductors_upper_and_lower_faces_from_the_field_in_its_middle_eV": [0.7, 0.97], "k_mesh": [6, 2, 1], "largest_force_eV_per_angstrom": 0.108, "relaxation_settled": true, "thickest_mixed_layer_angstrom": 0.7, "contact_atoms": 62, "contact_atoms_over_3.6_angstrom_from_the_semiconductors": 40, "structure_from_the_learned_potential": {"lattice_angstrom": [[4.015, 4.015, 0.0], [-12.044, 8.029, 0.0], [6.049, -3.984, 37.656]], "species": ["Ta", "Ta", "Ta", "Ta", "Ta", "Ta", "Ta", "Ta", "Ta", "Ta", "Ta", "Ta", "Ta", "Ta", "Ta", "Ta", "Ta", "Ta", "Ta", "Ta", "As", "As", "As", "As", "As", "As", "Al", "Al", "Al", "Al", "Al", "As", "As", "As", "As", "As", "Ga", "Ga", "Ga", "Ga", "Ga", "As", "As", "As", "As", "As", "Al", "Al", "Al", "Al", "Al", "As", "As", "As", "As", "As", "Ga", "Ga", "Ga", "Ga", "Ga", "As", "As", "As", "As", "As", "Al", "Al", "Al", "Al", "Al", "As", "As", "As", "As", "As", "Ga", "Ga", "Ga", "Ga", "Ga", "As", "As", "As", "As", "As", "Al", "Al", "Al", "Al", "Al", "As", "As", "As", "As", "As", "Ga", "Ga", "Ga", "Ta", "Ga", "Ga", "As", "As", "As", "Ta", "As", "Ta", "Ta", "Ta", "Ta", "Ta", "Ta", "Ta", "Ta", "Ta", "Ta", "Ta", "Ta", "Ta", "Ta", "Ta", "Ta", "Ta", "Ta", "Ta", "Ta", "Ta", "Ta", "Ta", "Ta", "Ta", "Ta", "Ta", "Ta", "Ta", "Ta", "Ta", "Ta", "Ta", "Ta", "Ta", "Ta", "Ta", "Ta", "Ta", "Ta"], "cartesian_positions_angstrom": [[-7.316, 8.833, -15.559], [-10.619, 7.604, -15.574], [-0.119, 4.003, -15.574], [-5.711, 4.4, -15.491], [-3.35, 2.783, -15.515], [-4.977, 7.192, -15.48], [-0.909, 1.208, -15.532], [-8.148, 6.004, -15.475], [-2.497, 5.604, -15.473], [2.253, 2.397, -15.517], [-8.975, 8.214, -13.448], [-3.344, 7.814, -13.312], [-1.683, 3.32, -13.317], [1.449, 4.676, -13.317], [-5.761, 9.464, -13.224], [-4.09, 5.013, -13.192], [-8.185, 11.01, -13.215], [-0.921, 6.212, -13.181], [-6.533, 6.617, -13.172], [0.676, 1.808, -13.198], [-7.548, 8.599, -11.474], [-10.529, 7.844, -11.387], [-5.714, 4.19, -11.34], [-2.204, 4.666, -11.31], [-4.916, 7.717, -11.328], [2.0, 3.354, -11.307], [-2.024, 1.994, -10.637], [-6.083, 9.92, -9.918], [-5.926, 6.071, -9.807], [-1.948, 6.346, -9.671], [-10.108, 9.686, -9.669], [0.212, 6.069, -8.678], [-0.226, 1.943, -8.673], [-8.036, 6.054, -8.528], [-8.043, 10.002, -8.394], [-3.97, 6.069, -8.355], [-0.001, 4.006, -7.264], [-0.113, 0.039, -7.09], [-3.899, 3.962, -7.087], [-3.996, 8.091, -7.02], [-8.046, 8.013, -7.015], [-10.097, 8.031, -5.678], [-1.944, 8.031, -5.68], [-6.02, 8.033, -5.637], [1.924, 4.004, -5.685], [-1.922, 4.019, -5.683], [-6.022, 10.037, -4.256], [-2.007, 6.022, -4.256], [-6.022, 6.022, -4.256], [-10.037, 10.037, -4.256], [-2.007, 2.007, -4.256], [-8.029, 6.022, -2.844], [0.0, 6.022, -2.844], [-4.015, 6.022, -2.844], [-8.029, 10.037, -2.844], [0.0, 2.007, -2.844], [-8.029, 8.029, -1.422], [-4.015, 4.015, -1.422], [-4.015, 8.029, -1.422], [0.0, 0.0, -1.422], [0.0, 4.015, -1.422], [-10.037, 8.029, 0.0], [-2.007, 8.029, 0.0], [-6.022, 8.029, 0.0], [2.007, 4.015, 0.0], [-2.007, 4.015, 0.0], [-6.022, 10.037, 1.411], [-2.007, 6.022, 1.411], [-6.022, 6.022, 1.411], [-10.037, 10.037, 1.411], [-2.007, 2.007, 1.411], [-8.029, 6.022, 2.822], [0.0, 6.022, 2.822], [-4.015, 6.022, 2.822], [-8.029, 10.037, 2.822], [0.0, 2.007, 2.822], [-8.029, 8.029, 4.245], [-4.015, 4.015, 4.245], [-4.015, 8.029, 4.245], [0.0, 0.0, 4.245], [0.0, 4.015, 4.245], [-10.014, 8.0, 5.67], [-2.03, 7.995, 5.706], [-6.007, 8.021, 5.692], [2.028, 4.013, 5.663], [-2.044, 4.019, 5.681], [-9.998, 10.019, 7.036], [-2.005, 2.007, 7.06], [-5.896, 10.028, 7.106], [-6.111, 5.999, 7.087], [-2.091, 5.989, 7.141], [0.026, 2.28, 8.386], [-7.937, 9.896, 8.428], [-0.014, 5.916, 8.494], [-4.152, 6.31, 8.511], [-8.004, 6.256, 8.759], [-11.903, 8.083, 9.28], [-4.147, 4.088, 9.505], [-7.563, 8.489, 10.467], [-5.918, 6.142, 10.502], [-4.61, 8.861, 10.83], [0.202, 5.297, 10.919], [-2.25, 7.544, 10.908], [-2.248, 3.8, 11.014], [-10.149, 8.362, 11.022], [0.038, 2.373, 11.07], [2.472, 3.908, 11.213], [-4.41, 3.648, 12.783], [-3.74, 6.445, 12.765], [-6.192, 8.009, 12.772], [-8.651, 9.611, 12.896], [-9.365, 6.779, 12.913], [-6.905, 5.247, 12.941], [-2.018, 2.025, 13.076], [-1.233, 4.839, 13.122], [0.278, 0.353, 13.152], [1.113, 3.256, 13.344], [-2.106, 7.065, 15.118], [-6.933, 10.203, 15.173], [-4.534, 8.622, 15.143], [-5.293, 5.854, 15.144], [-7.725, 7.4, 15.171], [-2.93, 4.262, 15.219], [-10.103, 9.007, 15.291], [0.329, 5.48, 15.339], [-0.534, 2.615, 15.431], [2.729, 3.81, 15.433], [-6.92, 5.223, 17.466], [-3.715, 6.449, 17.465], [-9.319, 6.811, 17.504], [-6.115, 8.026, 17.481], [0.332, 0.4, 17.632], [-8.505, 9.623, 17.553], [-2.111, 2.028, 17.624], [1.109, 3.22, 17.655], [-4.525, 3.637, 17.494], [-1.324, 4.853, 17.567], [-4.508, 8.642, 19.796], [-5.316, 5.832, 19.791], [-6.911, 10.243, 19.838], [-7.716, 7.431, 19.809], [2.718, 3.82, 19.902], [-10.11, 9.038, 19.877], [0.301, 5.44, 19.863], [-0.5, 2.616, 19.899], [-2.128, 7.039, 19.8], [-2.917, 4.232, 19.82]]}, "structure_relaxed_in_r2scan": {"lattice_angstrom": [[4.015, 4.015, 0.0], [-12.044, 8.029, 0.0], [6.046, -3.981, 37.667]], "species": ["Ta", "Ta", "Ta", "Ta", "Ta", "Ta", "Ta", "Ta", "Ta", "Ta", "Ta", "Ta", "Ta", "Ta", "Ta", "Ta", "Ta", "Ta", "Ta", "Ta", "As", "As", "As", "As", "As", "As", "Al", "Al", "Al", "Al", "Al", "As", "As", "As", "As", "As", "Ga", "Ga", "Ga", "Ga", "Ga", "As", "As", "As", "As", "As", "Al", "Al", "Al", "Al", "Al", "As", "As", "As", "As", "As", "Ga", "Ga", "Ga", "Ga", "Ga", "As", "As", "As", "As", "As", "Al", "Al", "Al", "Al", "Al", "As", "As", "As", "As", "As", "Ga", "Ga", "Ga", "Ga", "Ga", "As", "As", "As", "As", "As", "Al", "Al", "Al", "Al", "Al", "As", "As", "As", "As", "As", "Ga", "Ga", "Ga", "Ta", "Ga", "Ga", "As", "As", "As", "Ta", "As", "Ta", "Ta", "Ta", "Ta", "Ta", "Ta", "Ta", "Ta", "Ta", "Ta", "Ta", "Ta", "Ta", "Ta", "Ta", "Ta", "Ta", "Ta", "Ta", "Ta", "Ta", "Ta", "Ta", "Ta", "Ta", "Ta", "Ta", "Ta", "Ta", "Ta", "Ta", "Ta", "Ta", "Ta", "Ta", "Ta", "Ta", "Ta", "Ta", "Ta"], "cartesian_positions_angstrom": [[-7.313, 8.826, -15.587], [-10.616, 7.603, -15.601], [-0.122, 3.982, -15.604], [-5.715, 4.374, -15.524], [-3.358, 2.748, -15.552], [-4.969, 7.163, -15.517], [-0.91, 1.21, -15.566], [-8.14, 5.988, -15.502], [-2.53, 5.571, -15.51], [2.289, 2.414, -15.532], [-8.999, 8.2, -13.466], [-3.331, 7.772, -13.329], [-1.694, 3.302, -13.317], [1.482, 4.663, -13.322], [-5.751, 9.432, -13.275], [-4.047, 4.992, -13.228], [-8.208, 10.98, -13.232], [-0.896, 6.191, -13.189], [-6.52, 6.606, -13.164], [0.652, 1.804, -13.2], [-7.565, 8.565, -11.493], [-10.554, 7.819, -11.375], [-5.71, 4.239, -11.362], [-2.165, 4.674, -11.304], [-4.884, 7.792, -11.301], [1.941, 3.325, -11.298], [-2.026, 1.983, -10.682], [-6.069, 9.858, -9.931], [-5.933, 6.117, -9.811], [-1.952, 6.377, -9.69], [-10.104, 9.653, -9.667], [0.212, 6.079, -8.671], [-0.227, 1.932, -8.654], [-8.037, 6.067, -8.518], [-8.022, 9.989, -8.39], [-3.976, 6.076, -8.355], [-0.005, 4.006, -7.264], [-0.109, 0.027, -7.085], [-3.903, 3.967, -7.087], [-3.997, 8.094, -7.018], [-8.044, 8.018, -6.997], [-10.099, 8.031, -5.665], [-1.946, 8.033, -5.673], [-6.016, 8.033, -5.628], [1.923, 4.003, -5.679], [-1.927, 4.022, -5.676], [-6.022, 10.037, -4.256], [-2.007, 6.022, -4.256], [-6.022, 6.022, -4.256], [-10.037, 10.037, -4.256], [-2.007, 2.007, -4.256], [-8.029, 6.022, -2.844], [0.0, 6.022, -2.844], [-4.015, 6.022, -2.844], [-8.029, 10.037, -2.844], [0.0, 2.007, -2.844], [-8.029, 8.029, -1.422], [-4.015, 4.015, -1.422], [-4.015, 8.029, -1.422], [0.0, 0.0, -1.422], [0.0, 4.015, -1.422], [-10.037, 8.029, 0.0], [-2.007, 8.029, 0.0], [-6.022, 8.029, 0.0], [2.007, 4.015, 0.0], [-2.007, 4.015, 0.0], [-6.022, 10.037, 1.411], [-2.007, 6.022, 1.411], [-6.022, 6.022, 1.411], [-10.037, 10.037, 1.411], [-2.007, 2.007, 1.411], [-8.029, 6.022, 2.822], [0.0, 6.022, 2.822], [-4.015, 6.022, 2.822], [-8.029, 10.037, 2.822], [0.0, 2.007, 2.822], [-8.029, 8.029, 4.245], [-4.015, 4.015, 4.245], [-4.015, 8.029, 4.245], [0.0, 0.0, 4.245], [0.0, 4.015, 4.245], [-10.016, 8.001, 5.66], [-2.019, 7.985, 5.687], [-6.014, 8.022, 5.669], [2.024, 4.013, 5.659], [-2.036, 4.026, 5.671], [-10.007, 10.014, 7.041], [-2.028, 2.014, 7.064], [-5.888, 10.028, 7.093], [-6.066, 5.991, 7.068], [-2.087, 5.991, 7.154], [0.008, 2.285, 8.378], [-7.926, 9.896, 8.405], [-0.019, 5.969, 8.507], [-4.146, 6.384, 8.498], [-7.966, 6.197, 8.699], [-11.942, 8.081, 9.277], [-4.146, 4.158, 9.504], [-7.544, 8.564, 10.482], [-5.973, 6.165, 10.51], [-4.587, 8.867, 10.799], [0.213, 5.386, 10.963], [-2.22, 7.544, 10.961], [-2.278, 3.86, 11.059], [-10.144, 8.397, 10.961], [0.026, 2.437, 11.062], [2.441, 3.864, 11.185], [-4.383, 3.663, 12.858], [-3.734, 6.452, 12.79], [-6.188, 8.025, 12.742], [-8.627, 9.598, 12.892], [-9.39, 6.769, 12.869], [-6.929, 5.247, 12.938], [-2.003, 2.014, 13.068], [-1.207, 4.852, 13.168], [0.269, 0.359, 13.078], [1.116, 3.238, 13.366], [-2.12, 7.077, 15.15], [-6.943, 10.162, 15.175], [-4.541, 8.635, 15.156], [-5.292, 5.884, 15.156], [-7.731, 7.384, 15.168], [-2.939, 4.286, 15.272], [-10.132, 8.957, 15.29], [0.342, 5.504, 15.359], [-0.559, 2.599, 15.445], [2.75, 3.772, 15.427], [-6.92, 5.251, 17.477], [-3.732, 6.483, 17.461], [-9.345, 6.768, 17.5], [-6.126, 8.019, 17.474], [0.304, 0.365, 17.616], [-8.51, 9.577, 17.521], [-2.129, 2.026, 17.617], [1.103, 3.193, 17.642], [-4.52, 3.68, 17.515], [-1.336, 4.878, 17.597], [-4.52, 8.65, 19.8], [-5.315, 5.846, 19.811], [-6.927, 10.203, 19.834], [-7.748, 7.4, 19.803], [2.701, 3.785, 19.884], [-10.149, 8.989, 19.866], [0.305, 5.451, 19.853], [-0.509, 2.609, 19.871], [-2.117, 7.074, 19.809], [-2.899, 4.265, 19.821]]}}], "notes_on_the_results": {"notes": ["in cells 1, 2, 3 and 4 the two interfaces together are rich in the semiconductor's anions, as the search could choose among a face's endings and add atoms; a real contact with fewer to draw on could have another barrier", "in 1 of its 4 cells the two crystals have mixed, so the interface isn't abrupt: the barrier there is that of the mixed layer found, and not of the contact's own crystal and face, and the interface energy includes the heat of that reaction, as far as this thin cell and short search let it go", "the search could add or remove atoms at the chemical potentials given, as if from a reservoir, and the interface energy includes what that gained; had the two crystals been their only source, with pure elements left over or the alloy's proportions shifted, the same cells would give 1.03 J/m², or less if those elements reacted in turn", "along (001) this ordered alloy is a stack of pure planes, and the search tried only three of each face's four endings, so which parent compound's layer meets the contact, and a surplus of up to a plane, may come from that limit or from only a slight preference"]}, "run_times": ["structure search with the learned potential PET-MAD, 7 runs (88 to 161 atoms): 412 to 697 s each on 16 vCPUs (AMD EPYC, Intel Xeon).", "r²SCAN relaxation in our DFT code, 4 runs (88 to 147 atoms): 108 to 429 s each on 16 vCPUs (AMD EPYC).", "r²SCAN single point in our DFT code (88 atoms): 351 s on 16 vCPUs (AMD EPYC).", "r²SCAN single point in our DFT code, 2 runs (142 to 147 atoms): 261 to 299 s each on 16 vCPUs (AMD EPYC, Intel Xeon).", "r²SCAN single point in our DFT code (144 atoms): 202 s on 60 vCPUs (AMD EPYC)."]}